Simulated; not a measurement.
{"formula": "K2Sb2TeS3", "space_group": "P1", "property": "effective masses", "method": {"name": "r²SCAN+rVV10 without spin–orbit coupling or phonons, as the bare bands' conductivity masses, averaged over each edge's carriers at 300 K", "program": "The DFT code and BoltzTraP2 26.3.1", "known_error": "In our tests against HSE06 with spin–orbit coupling, r²SCAN's mean masses were 8% off for the electrons of 12 semiconductors and 13% off for the holes of nine, which were mostly too light."}, "notes": ["A carrier's mass is the harmonic mean over directions.", "The distance to the next band is the least at one k-point, among the states within 0.1 eV of the edge.", "Spin–orbit coupling on its heavy atoms can change the masses markedly.", "Coordinates of k are in the reciprocal axes of the conventional cell.", "The remaining notes are on the crystal's structure and ground state.", "The gap in r²SCAN+rVV10 is typically 20 to 30% too narrow, by our tests."], "structure": {"cell": {"a": 6.319, "b": 6.641, "c": 7.061, "alpha": 113.21, "beta": 107.14, "gamma": 94.88}, "sites": [["K", "1a", 0, 0, 0], ["K", "1a", 0.3003, 0.7039, 0.5009], ["Sb", "1a", 0.5637, 0.4327, 0.9836], ["Sb", "1a", 0.7157, 0.2395, 0.4394], ["Te", "1a", 0.9911, 0.4733, 0.9352], ["S", "1a", 0.3649, 0.2165, 0.5128], ["S", "1a", 0.4987, 0.0694, -0.0129], ["S", "1a", 0.7678, 0.6063, 0.432]], "relaxed_in": "r²SCAN+rVV10", "starting_structure": "a calculated one from the Open Quantum Materials Database"}, "values": {"electron_mass_mₑ": 0.32, "electron_masses_by_direction_mₑ": {"at 7° from a": 0.12, "at 16° from [01−1]": 1.2, "at 23° from the normal to the ab plane": 5.5}, "electron_density_of_states_mass_mₑ": 1.1, "effective_density_of_conduction_states_at_300_K_per_cm3": 2.9e+19, "conduction_bottom_at": "zone-boundary point k = (0.5, 0.5, −0.5)", "distance_to_the_next_conduction_band_eV": 0.22, "hole_mass_mₑ": 0.8, "hole_masses_by_direction_mₑ": {"along a": 0.34, "at 16° from the normal to the ab plane": 2.2, "at 10° from the normal to the ac plane": 2.9}, "hole_density_of_states_mass_mₑ": 1.2, "effective_density_of_valence_states_at_300_K_per_cm3": 3.1e+19, "valence_top_at": "zone-boundary point k = (0.5, −0.5, 0)", "distance_to_the_next_valence_band_eV": 0.38}, "ground_state": {"method": "r²SCAN+rVV10", "program": "dft", "energy_above_hull_meV_per_atom": 29, "magnetic_order": "none"}, "run_times": {"this_property": ["r²SCAN+rVV10 single point with band energies, 5 runs (8 atoms, 48 k-points): from 16 s to 32 s (both of those: bands at 320 k-points) on 16 vCPUs (Intel Xeon), summing to 1.9 min.", "BoltzTraP2, band interpolation and Boltzmann transport (8 atoms, 4 bands, 651 irreducible k-points): 10 s on 4 vCPUs (AMD EPYC).", "Together these used 32 vCPU-minutes."]}}